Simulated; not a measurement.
{"formula": "ZnSnSb2", "space_group": "I-42d", "property": "core-level shift in X-ray photoemission", "of": {"line": "Sn 3d", "reference": "white tin, in space group 141"}, "method": {"name": "r²SCAN without spin–orbit coupling, with a core electron taken out of one atom in a supercell of 64 atoms, and the valence electrons relaxed (ΔSCF). Our own script subtracts the reference crystal's result", "program": "VASP 6.6.1, with our DFT code and pydefect 0.10.1 for a charged supercell's images", "known_error": "In our tests on 31 lines of mostly covalent crystals with a gap and no oxygen or halogen, it missed the measured shifts by 0.3 eV on average, usually too high, and by about 0.9 in diamond, AlN and ZnS, while in ionic oxides most shifts were about 1 eV too high."}, "notes": ["The hole leaves the supercell charged. The screening part includes a correction of +0.10 eV for its periodic images, with the electrons' permittivity of 17.1 to 17.3 that our DFT code gives in r²SCAN.", "Counted from the valence band's top, as the known error's measurements of such crystals are too, a shift tells as much of that top as of the atom's charge. Counted from the Fermi level, as most spectra are, the line would lie higher by up to that top's real distance from the conduction band. The top is r²SCAN's, whose error differs between kinds of state, so a small shift between two crystals with unlike tops may be the functional's.", "If the valence band's top is mainly of the p states of Sb, spin–orbit coupling would raise it, and the shift with it, by tenths of an eV.", "A positive shift is a higher binding energy than the reference's. The initial-state part is from the level's depth in the ground state, and the screening part is positive where the hole is screened less well than in the reference. Satellites, vibrations and surfaces are left out.", "The level's depth is from the crystal's own cell, and the screening part from two runs of the supercell with the same settings, with the hole and without. There the hole's atom is a species of its own, and the others may have softer PAW files.", "The reference was calculated at its measured structure.", "The remaining notes are on the crystal's structure and ground state.", "With spin–orbit coupling a gap in r²SCAN+rVV10 is usually too narrow, so it needn't be nearer the real one than the gap without."], "caution": "Some of these results are doubtful; see the notes after them.", "structure": {"cell": {"a": 6.277, "c": 12.607}, "sites": [["Zn", "4a", 0, 0, 0], ["Sn", "4b", 0, 0, 0.5], ["Sb", "8d", 0.2234, 0.25, 0.125]], "relaxed_in": "r²SCAN+rVV10", "starting_structure": "a calculated one from the Materials Project"}, "values": {"binding_energy_from_the_valence_band_top_eV": 485.65, "binding_energy_shift_eV": 0.75, "initial_state_part_eV": 0.35, "screening_part_eV": 0.4, "counted_from": "the valence band's top", "reference_counted_from": "the Fermi level"}, "ground_state": {"method": "r²SCAN+rVV10", "program": "our DFT code", "energy_above_hull_meV_per_atom": 0, "magnetic_order": "none"}, "notes_on_the_results": {"notes": ["In r²SCAN, whose gaps are usually too narrow, the hole pulls an empty level down to the valence band, and 0.1 electrons fall into it. That makes the energy less sure than usual. If a real hole does so too, its line has satellites, and this is the energy of its best screened part.", "The remaining notes are on the crystal's structure and ground state.", "In r²SCAN+rVV10, a gap as narrow as this crystal's is often half the real one, or less."]}, "run_times": {"this_property": ["Our DFT code, r²SCAN DFPT permittivity and Born charges with their ground state (8 atoms, 147 k-points, 10×10×10 k-mesh for the density and further k-points of its own for the field's response): 1.9 min on 16 vCPUs (AMD EPYC).", "pydefect, image-charge correction: 2 s on 4 vCPUs (AMD EPYC).", "Its runs, timed or not, include those on its reference."]}}